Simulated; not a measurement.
{"formula": "Sc4Ge2N", "space_group": "I4/mmm", "property": "relaxed structure and formation energy", "method": {"name": "r²SCAN", "program": "dft", "known_error": "On alloys and other crystals with few anions or none in our tests, it missed measured formation enthalpies by 0.05 eV per atom and volumes by 1.5% on average. Its competing phases and elements may have used one too. Put on one zero, their energies agreed within 0.13 meV per atom in nine of ten, but about one magnetic run in fifty ended in another state."}, "notes": ["A learned potential took the relaxation's first steps, and DFT finished it. No distortion of lower symmetry was looked for, except any that an order of spins or orbitals brings, so the crystal may be unstable against one.", "The hull is built from a list of measured and predicted phases of these elements, in the same method. Most of those were relaxed by a learned potential and then loosely by DFT, which in a few left the potential's cell as it was.", "In our tests the cohesive energies of 22 transition metals missed by 0.4 eV per atom on average, and a compound carries its elements' errors in proportion.", "The states at the Fermi level are averaged over about 0.1 eV.", "A label such as Sc1 counts that element's sites, in the structure's order.", "The formation energy is relative to hcp Sc (ferromagnetic in r²SCAN, unlike the real metal; the moments lower it by about 40 meV per atom), diamond Ge and N₂ molecules.", "Our list of phases has no other structure of this formula, so none was compared."], "caution": "Some of these results are doubtful; see the notes after them.", "values": {"formation_energy_eV_per_atom": -1.221, "energy_above_hull_meV_per_atom": 61, "cohesive_energy_eV_per_atom": 5.32, "band_gap_eV": 0.0, "states_at_fermi_level_per_eV_per_atom": 0.7, "unenhanced_sommerfeld_coefficient_mJ_per_K2_per_mol_of_atoms": 1.64, "density_g_per_cm3": 4.4, "volume_Å3_per_atom": 18.27, "magnetic_order": "ferromagnetic", "kind_of_order_is_decided_in_this_method": false, "net_moment_μB_per_formula_unit": 0.69, "dimensions_of_bonding": 3, "is_polar": false, "nearest_neighbours_Å": {"Sc–N": 2.12, "Sc–Ge": 2.78}, "neighbours": {"Sc1": "2 N at 2.12 Å (180° apart), 4 Ge at 2.92 Å and 8 Sc (4 at 3.00 and 4 at 3.16 Å)", "Sc2": "1 N at 2.35 Å, 5 Ge (1 at 2.78 and 4 at 3.01 Å) and 4 Sc at 3.16 Å", "Ge": "9 Sc (1 at 2.78, 4 at 2.92 and 4 at 3.01 Å)", "N": "6 Sc (4 at 2.12 and 2 at 2.35 Å) [NSc₆ octahedron, uneven bonds]"}, "lowest_mixture_of_other_formulas": [{"formula": "Sc5Ge3", "space_group": "P6_3/mcm", "share_of_atoms": 0.381, "formation_energy_eV_per_atom": -0.919, "structure_is_from": "the Materials Project"}, {"formula": "Sc4Ge3", "space_group": "I-43d", "share_of_atoms": 0.333, "formation_energy_eV_per_atom": -0.928, "structure_is_from": "OQMD"}, {"formula": "ScN", "space_group": "Fm-3m", "share_of_atoms": 0.286, "formation_energy_eV_per_atom": -2.18, "structure_is_from": "the Materials Project"}], "energy_above_that_mixture_meV_per_atom": 61}, "structure": {"cell": {"a": 4.236, "c": 14.256}, "sites": [["Sc", "4c", 0, 0.5, 0], ["Sc", "4e", 0, 0, 0.1645], ["Ge", "4e", 0, 0, 0.3595], ["N", "2a", 0, 0, 0]], "relaxed_in": "r²SCAN", "before_relaxation": {"source": "a calculated one from the Alexandria database", "space_group": "I4/mmm", "cell": {"a": 4.262, "c": 14.279}, "sites": [["Sc", "4c", 0, 0.5, 0], ["Sc", "4e", 0, 0, 0.1635], ["Ge", "4e", 0, 0, 0.3592], ["N", "2a", 0, 0, 0]]}}, "notes_on_the_results": {"notes": ["The magnetic order is undecided, since the lowest states are too close to rank with confidence. DFT often gives a metal weak moments that the real one lacks, so this one's may not be real."]}, "run_times": {"relaxation_and_ground_state": ["The learned potential PET-MAD, first guess at the structure, which DFT may not use (7 atoms): 16 s on 4 vCPUs (AMD EPYC).", "r²SCAN single point, 11 runs: from 6 s (7 atoms, 243 k-points, light settings) to 35 s (7 atoms, 243 k-points, spin-polarised, light settings) on 4 vCPUs (AMD EPYC), summing to 2.8 min.", "r²SCAN single point (14 atoms, 144 k-points, spin-polarised, light settings): 10 s on 16 vCPUs (AMD EPYC).", "r²SCAN relaxation (7 atoms, 400 k-points, 6 steps): 15 s on 4 vCPUs (AMD EPYC).", "r²SCAN relaxation (7 atoms, 400 k-points, spin-polarised, 5 steps): 13 s on 16 vCPUs (AMD EPYC).", "r²SCAN single point with band energies (7 atoms, 800 k-points, bands at 172 k-points, spin-polarised): 19 s on 16 vCPUs (AMD EPYC).", "Together these used 25 vCPU-minutes."]}}